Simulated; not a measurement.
{"formula": "BaCaSe2", "space_group": "R3m", "property": "refractive index and optical absorption", "method": {"name": "r²SCAN+rVV10 by independent particles, moved to HSE06's gap, without excitons, local fields, phonons or spin–orbit coupling", "program": "dft", "known_error": "In our tests on 54 crystals with direct gaps over 1.2 eV, it missed the refractive index measured below the gap by 3% on average, while Abbe numbers were about a quarter too high, and absorption near the edge was often only half the measured."}, "notes": ["The onsets share the error of HSE06's gap. In our tests on 150 semiconductors to which it gave 1 to 4 eV, HSE06 missed the measured gap by 0.3 eV on average, and was up to about 1 eV too narrow in ionic ones.", "The remaining notes are on the crystal's structure and ground state.", "The gap in r²SCAN+rVV10 is typically 20 to 30% too narrow, by our tests."], "caution": "Some of these results are doubtful; see the notes after them.", "structure": {"cell": {"a": 4.322, "c": 22.647}, "sites": [["Ba", "3a", 0, 0, 0], ["Ca", "3a", 0, 0, 0.1694], ["Se", "3a", 0, 0, 0.5757], ["Se", "3a", 0, 0, 0.7608]], "relaxed_in": "r²SCAN+rVV10", "starting_structure": "a calculated one from the Alexandria database"}, "values": {"refractive_index_at_long_wavelengths": 2.25, "electronic_permittivity": 5.04, "refractive_index_at_589_nm": 2.37, "refractive_index_at_589_nm_by_polarisation": {"across c": 2.33, "along c": 2.44}, "birefringence_at_long_wavelengths": 0.075, "birefringence_at_589_nm": 0.103, "abbe_number": 13, "onset_of_direct_absorption_at_1_per_μm_eV": 3.32, "onset_above_band_gap_eV": 0.49, "onset_of_direct_absorption_at_10_per_μm_eV": 3.68, "direct_absorption_at_589_nm_per_μm": 0, "efficiency_of_an_ideal_solar_cell_0.5_μm_thick_by_direct_absorption_percent": 1.7}, "ground_state": {"method": "r²SCAN+rVV10", "program": "dft", "energy_above_hull_meV_per_atom": 101, "magnetic_order": "none"}, "notes_on_the_results": {"notes": ["Every transition is moved up by 0.53 eV, which makes the least direct gap 3.29 eV, as in HSE06. The band gap in HSE06 is 2.83 eV, and without phonons nothing is absorbed between the two.", "The transition across r²SCAN+rVV10's least direct gap, at Γ, is allowed: its Kane energy 2|p|²/m is 3.45 eV, as a mean over polarisations (0.00 across c and 10 along c).", "Some polarisation reaches 1 per μm at 3.29 eV, and at 3.48 eV all of them do, a spread of 0.19 eV. By axis, it is first reached at 3.48 eV across c and 3.29 eV along c.", "Up to 10 eV, the mean ε₂, smoothed by 0.1 eV, has peaks of 3.9 at 4.0 eV and 8.5 at 6.9 eV.", "Sunlight (AM1.5G) offers 2.9 mA/cm² above the band gap of 2.83 eV, of which a film 500 nm thick on a mirror, with no reflection at its front, absorbs 0.8 by direct transitions. With only the radiative loss of a perfect absorber with that gap, a film's efficiency would be 1.7%. With so indirect a gap a real film also absorbs with a phonon's help, as silicon does, and could be far more efficient.", "Spin–orbit coupling, which is left out, narrows the band gap by 0.06 eV, and may move the onsets by as much."]}, "run_times": {"this_property": ["HSE06 single point with band energies (4 atoms, 81 k-points, bands at 3 k-points): 10 s on 16 vCPUs (AMD EPYC).", "r²SCAN+rVV10 single point with independent-particle optics (4 atoms, 196 k-points, 59 bands, k·p interpolation between the k-points): 38 s on 4 vCPUs (Intel Xeon).", "r²SCAN+rVV10 single point with independent-particle optics (4 atoms, 196 k-points, 1 k-point for the optics, 20 empty bands): 25 s on 4 vCPUs (Intel Xeon).", "Together these used 6.9 vCPU-minutes."]}}